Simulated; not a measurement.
{"formula": "PtTeIBr", "space_group": "P2_1/m", "property": "relaxed structure and formation energy", "method": {"name": "r²SCAN+rVV10", "program": "our DFT code", "known_error": "On layered crystals in our tests, it missed measured formation enthalpies by 0.08 eV per atom and volumes by 1.9% on average. Its competing phases and elements may have used any of our builds. Put on one zero, their energies agreed within 0.13 meV per atom in nine of ten, but about one magnetic run in fifty ended in another state."}, "notes": ["The values with spin–orbit coupling rest on a further run, with no atom moved. All the others leave it out. In our tests on six compounds, our DFT code and VASP differed by 0.01 eV per atom on average in the coupling's effect on the formation energy.", "The hull is built from a list of measured and predicted phases of these elements, in the same method. Most of those were relaxed by a learned potential and then loosely by DFT, which in a few left the potential's cell as it was.", "In our tests the cohesive energies of 22 transition metals missed by 0.4 eV per atom on average, and a compound carries its elements' errors in proportion.", "Our list of phases has no other structure of this formula, so none was compared."], "caution": "Some of these results are doubtful; see the notes after them.", "structure": {"cell": {"a": 6.944, "b": 3.988, "c": 8.504, "beta": 109.1}, "sites": [["Pt", "2e", 0.2479, 0.25, 0.0119], ["Te", "2e", 0.9825, 0.25, 0.1686], ["I", "2e", 0.482, 0.25, 0.805], ["Br", "2e", 0.7964, 0.25, 0.5685]], "relaxed_in": "r²SCAN+rVV10", "before_relaxation": {"source": "a calculated one, made by putting other elements into a structure from the Materials Project or the Crystallography Open Database and relaxing it with the learned potential PET-OMat", "space_group": "P-1", "cell": {"a": 4.125, "b": 7.173, "c": 9.258, "alpha": 71.78, "beta": 84.84, "gamma": 84.95}, "sites": [["Pt", "2i", 0.2336, 0.2415, 0.4966], ["Te", "2i", 0.3057, 0.9891, 0.3432], ["I", "2i", 0.1803, 0.4772, 0.6816], ["Br", "2i", 0.2982, 0.8087, 0.895]]}}, "values": {"formation_energy_eV_per_atom": -0.35, "energy_above_hull_meV_per_atom": 3, "cohesive_energy_eV_per_atom": 3.24, "band_gap_eV": 0.19, "gap_is_direct": false, "least_direct_gap_eV": 0.82, "density_g_per_cm3": 7.9, "volume_Å3_per_atom": 27.82, "magnetic_order": "none", "formation_energy_with_spin_orbit_eV_per_atom": -0.319, "band_gap_with_spin_orbit_eV": 0.1, "least_direct_gap_with_spin_orbit_eV": 0.77, "dimensions_of_bonding": 2, "is_polar": false, "nearest_neighbours_Å": {"Pt–Te": 2.6, "Pt–I": 2.76, "Te–Br": 3.01}, "neighbours": {"Pt": "3 Te (1 at 2.60 and 2 at 2.70 Å) and 3 I (1 at 2.76 and 2 at 2.83 Å) [PtTe₃I₃ octahedron, angles 84 to 100°]", "Te": "3 Pt (1 at 2.60 and 2 at 2.70 Å) and 2 Br at 3.01 Å", "I": "3 Pt (1 at 2.76 and 2 at 2.83 Å)", "Br": "2 Te at 3.01 Å (83° apart)"}, "shortest_distances_of_other_pairs_Å": {"Pt–Pt": 3.93}, "lowest_mixture_of_other_formulas": [{"formula": "PtTeI", "space_group": "P4_2/mmc", "share_of_atoms": 0.375, "formation_energy_eV_per_atom": -0.351, "structure_is_by_analogy": true}, {"formula": "PtTeBr", "space_group": "P4_2/mmc", "share_of_atoms": 0.25, "formation_energy_eV_per_atom": -0.429, "structure_is_from": "OQMD"}, {"formula": "TeBr4", "space_group": "C2/c", "share_of_atoms": 0.208, "formation_energy_eV_per_atom": -0.4, "structure_is_from": "the Materials Project"}, {"formula": "PtI3", "space_group": "C2/c", "share_of_atoms": 0.167, "formation_energy_eV_per_atom": -0.183, "structure_is_from": "the Materials Project"}], "energy_above_that_mixture_meV_per_atom": 3}, "notes_on_the_results": {"notes": ["DFT reaches this structure both by itself and after a learned potential has taken the relaxation's first steps. No distortion of lower symmetry was looked for, except any that an order of spins or orbitals brings, so the crystal may be unstable against one.", "With a gap as narrow as this crystal's, r²SCAN+rVV10 can put the wrong valley lowest, as it does in Ge.", "The crystal's relaxation began in space group P-1 with 8 atoms in the primitive cell, and ended within 0.03 Å of the higher symmetry of space group P2_1/m.", "Through its 3 I, Pt shares edges with 2 Pt, and corners with 2 Pt (Pt–I–Pt 90°). That count leaves out Te and Br.", "The strongest bonds, judged by their lengths, form layers, and the shortest contact between those is I–Br at 3.71 Å.", "The formation energy is relative to fcc Pt, trigonal Te, solid I₂ and solid Br₂.", "The relaxed crystal is itself among the listed phases, one from our own calculations.", "No moments survive from a start with parallel spins.", "The band gap is indirect, from Γ to a point near k = (0, 0.43, 0). The least direct gap lies at a point near k = (0.49, 0.16, 0.03). Here k is in the reciprocal axes of the conventional cell.", "In r²SCAN+rVV10, a gap as narrow as this crystal's is often half the real one, or less."]}, "run_times": {"relaxation_and_ground_state": ["Our DFT code, r²SCAN+rVV10 single point, 4 runs (8 atoms): from 8 s (60 k-points, light settings) to 20 s (48 k-points, spin-polarised) on 4 vCPUs (Intel Xeon), summing to 56 s.", "Our DFT code, r²SCAN+rVV10 single point, 3 runs (8 atoms): from 6 s (60 k-points, spin-polarised, light settings) to 13 s (192 k-points) on 16 vCPUs (Intel Xeon), summing to 32 s.", "Our DFT code, r²SCAN+rVV10 relaxation, 5 runs (8 atoms): from 19 s (48 k-points, 10 steps) to 57 s (192 k-points, 13 steps) on 16 vCPUs (Intel Xeon), summing to 3.2 min.", "Our DFT code, r²SCAN+rVV10 single point with band energies, 5 runs (8 atoms, 96 k-points): from 7 s (bands at 17 k-points) to 15 s (bands at 77 k-points) on 16 vCPUs (Intel Xeon), summing to 59 s.", "Our DFT code, r²SCAN+rVV10+SOC single point with band energies (8 atoms, 60 k-points, bands at 15 k-points): 24 s on 16 vCPUs (Intel Xeon).", "Together these used 86 vCPU-minutes."]}}